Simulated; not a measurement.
{"formula": "Sr6ON2F3", "space_group": "C2/m", "property": "electronic permittivity and Born charges", "method": {"name": "HSE06 perturbation theory, with the ions held, on the structure from r²SCAN, in its magnetic order", "program": "dft", "known_error": "In our tests of HSE06 on 15 magnetic insulators, beside four in which it gave no value or didn't finish, the electronic permittivity was typically 6% from the measured one, and no crystal's mean error was much over 10%, except in two compounds of Eu, whose values were 20 and 51% too high."}, "notes": ["HSE06, or a U, can also open a gap in a crystal that is really a metal, and an insulator's response then doesn't apply to it.", "The indices and the reflectance, at normal incidence, hold well below the gap and above the vibrations, and the polarisability is by Clausius and Mossotti's relation. A single permittivity is a mean over directions, and the single index and the reflectance follow from the mean electronic permittivity. The principal indices are listed lowest first, and the birefringence is their spread.", "Tensors have x along a and y in the plane of a and b, and a Born tensor is that of the atom at its site's listed position, with a row for each direction of the field. An element's sites are numbered in the structure's order.", "The structure's stability wasn't tested in HSE06.", "The remaining notes are on the crystal's structure and ground state.", "Without a U, r²SCAN can turn an insulating oxide or halide with moments into a metal.", "r²SCAN can give a metal moments that are too large, or that the real one lacks, and can choose the wrong order."], "caution": "Some of these results are doubtful; see the notes after them.", "values": {"electronic_permittivity": 4.67, "refractive_index": 2.16, "principal_refractive_indices": [2.058, 2.067, 2.343], "birefringence": 0.285, "reflectance_below_the_gap": 0.135, "electronic_polarisability_Å3_per_formula_unit": 30.6, "electronic_permittivity_tensor": [[4.99, 0, -0.61], [0, 4.27, 0], [-0.61, 0, 4.73]], "born_charges_e": [{"site": "Sr1", "mean": 1.91, "tensor": [[1.98, 0, -0.2], [0, 2.08, 0], [-0.19, 0, 1.68]]}, {"site": "Sr2", "mean": 2.36, "tensor": [[2.52, 0.11, -0.28], [-0.01, 2.18, -0.07], [-0.16, -0.19, 2.39]]}, {"site": "O", "mean": -2.65, "tensor": [[-2.54, 0, 1.2], [0, -2.43, 0], [-0.01, 0, -2.99]]}, {"site": "N", "mean": -2.95, "tensor": [[-3.31, 0, 0.24], [0, -3.07, 0], [0.13, 0, -2.47]]}, {"site": "F1", "mean": -1.76, "tensor": [[-2.44, 0, -0.07], [0, -1.19, 0], [0.88, 0, -1.64]]}, {"site": "F2", "mean": -1.49, "tensor": [[-1.22, 0, -0.05], [0, -1.57, 0], [-0.06, 0, -1.67]]}]}, "structure": {"cell": {"a": 6.389, "b": 11.588, "c": 6.483, "beta": 104.13}, "sites": [["Sr", "4i", 0.2858, 0, 0.7849], ["Sr", "8j", 0.2197, 0.1667, 0.2279], ["O", "2a", 0, 0, 0], ["N", "4g", 0, 0.3338, 0], ["F", "2d", 0, 0.5, 0.5], ["F", "4h", 0, 0.2299, 0.5]], "relaxed_in": "r²SCAN", "starting_structure": "a calculated one from the Alexandria database"}, "ground_state": {"method": "r²SCAN", "program": "dft", "energy_above_hull_meV_per_atom": 76, "magnetic_order": "ferromagnetic", "kind_of_order_is_decided_in_this_method": false}, "notes_on_the_results": {"notes": ["The crystal has no gap in r²SCAN, and a separate run found one of 0.29 eV in HSE06.", "Where the gap without exact exchange is narrow or closed, as it is here, HSE06's electronic permittivity can be far off.", "The remaining notes are on the crystal's structure and ground state.", "The magnetic order is undecided, since a rougher run with opposed spins, which are slight within the atomic spheres, ended near or below parallel spins and wasn't followed up."]}, "run_times": {"this_property": ["HSE06 single point (12 atoms, 36 k-points, spin-polarised): 41 s on 16 vCPUs (Intel Xeon).", "HSE06 DFPT permittivity and Born charges with their ground state (12 atoms, 36 k-points, 48-point k-mesh for the field's response in a reduced basis, 672-point k-mesh for the sum of the electric susceptibility, 2×2×2 k-mesh for the exact exchange in that response, spin-polarised): 2.0 h on 32 vCPUs (Intel Xeon).", "Together these used 63 vCPU-hours."]}}